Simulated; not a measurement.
{"formula": "Eu2ZnAl7", "space_group": "P4mm", "property": "electric field gradients and quadrupole couplings", "method": {"name": "r²SCAN", "program": "dft", "known_error": "In our tests on 74 crystals, none a known magnet or with a U, 83 quadrupole couplings lay typically 10% from the measured ones, but small ones can be far off, and in four salts with nearly degenerate d orbitals Fe's Mössbauer splittings were mostly 1.6 to 3 times too large."}, "notes": ["The gradients are for atoms at rest. Vzz is the tensor's principal value of largest size. A coupling is the size of eQVzz/h, for the isotope's tabulated quadrupole moment Q (Stone, IAEA, INDC(NDS)-0833, 2021). A site's number counts its element's sites in the structure's order.", "Spin–orbit coupling is left out, which can move the gradients at and beside Eu. In our tests it moved some heavy elements' by next to nothing, and Bi's in Bi₂Se₃ by over half.", "We haven't compared a gradient at Eu with measurement, so the known error doesn't cover it.", "The gradients are those of the magnetic state, whose order, uneven filling of the orbitals or slight distortion can give a site a gradient or an asymmetry that the structure's symmetry forbids. Where it makes a site's atoms differ, the largest is given. An NQR line leaves out the hyperfine field of that order, which would split it.", "The remaining notes are on the crystal's structure and ground state.", "r²SCAN puts Eu's filled 4f levels too high, which narrows the gap of a compound of divalent Eu or closes it, and its volume can be 5% too small.", "r²SCAN can choose the wrong magnetic order in a metal."], "caution": "Some of these results are doubtful; see the notes after them.", "values": {"sites": {"Eu1": {"Vzz_1e21_V_per_m2": 4.29, "asymmetry": 0.0, "isotope": "151Eu", "quadrupole_coupling_size_MHz": 93.6, "highest_NQR_line_MHz": 28.1}, "Eu2": {"Vzz_1e21_V_per_m2": 4.96, "asymmetry": 0.0, "isotope": "151Eu", "quadrupole_coupling_size_MHz": 108, "highest_NQR_line_MHz": 32.5}, "Zn": {"Vzz_1e21_V_per_m2": -1.11, "asymmetry": 0.0, "isotope": "67Zn", "quadrupole_coupling_size_MHz": 3.27, "highest_NQR_line_MHz": 0.982}, "Al1": {"Vzz_1e21_V_per_m2": -0.92, "asymmetry": 0.0, "Vzz_axis": "along c (towards a neighbouring Zn)", "isotope": "27Al", "quadrupole_coupling_size_MHz": 3.25, "highest_NQR_line_MHz": 0.975}, "Al2": {"Vzz_1e21_V_per_m2": -0.52, "asymmetry": 0.0, "Vzz_axis": "along c (towards a neighbouring Al)", "isotope": "27Al", "quadrupole_coupling_size_MHz": 1.85, "highest_NQR_line_MHz": 0.556}, "Al3": {"Vzz_1e21_V_per_m2": -0.61, "asymmetry": 0.0, "Vzz_axis": "along c (towards a neighbouring Al)", "isotope": "27Al", "quadrupole_coupling_size_MHz": 2.16, "highest_NQR_line_MHz": 0.649}, "Al4": {"Vzz_1e21_V_per_m2": -1.59, "asymmetry": 0.18, "Vzz_axis": "along c", "isotope": "27Al", "quadrupole_coupling_size_MHz": 5.62, "highest_NQR_line_MHz": 1.68}, "Al5": {"Vzz_1e21_V_per_m2": -1.72, "asymmetry": 0.02, "Vzz_axis": "along c", "isotope": "27Al", "quadrupole_coupling_size_MHz": 6.09, "highest_NQR_line_MHz": 1.83}}}, "structure": {"cell": {"a": 4.267, "c": 11.218}, "sites": [["Eu", "1a", 0, 0, 0], ["Eu", "1b", 0.5, 0.5, 0.5001], ["Zn", "1a", 0, 0, 0.3856], ["Al", "1a", 0, 0, 0.6054], ["Al", "1b", 0.5, 0.5, 0.1144], ["Al", "1b", 0.5, 0.5, 0.887], ["Al", "2c", 0.5, 0, 0.2559], ["Al", "2c", 0.5, 0, 0.7473]], "relaxed_in": "r²SCAN", "starting_structure": "a guess, made by putting other elements into another crystal's structure, and relaxing or resizing it with learned potentials"}, "ground_state": {"method": "r²SCAN", "program": "dft", "energy_above_hull_meV_per_atom": 0, "magnetic_order": "ferromagnetic"}, "notes_on_the_results": {"notes": ["By Löwdin's projections, Al1's p orbital along the axis of Vzz holds 0.88 electrons, and the two across it 0.75 each on average; Al4's p orbital along the axis of Vzz holds 0.89 electrons, and the two across it 0.73 each on average; Al5's p orbital along the axis of Vzz holds 0.80 electrons, and the two across it 0.66 each on average. These counts move charge from anions to cations, so they compare only between sites with like neighbours, and to about 0.03 electron. In our tests an imbalance of under 0.2 electron followed the gradient poorly.", "At Eu1, Eu2 and Zn, a coarser mesh of k-points may change the gradient by up to a quarter, or by 0.04 × 10²¹ V/m² where it is small."]}, "run_times": {"this_property": ["r²SCAN single point with electric field gradients, 2 runs (10 atoms, spin-polarised): 40 s (968 k-points) and 77 s (1,960 k-points) on 16 vCPUs (Intel Xeon).", "r²SCAN single point (10 atoms, 512 k-points, spin-polarised): 32 s on 16 vCPUs (Intel Xeon).", "Together these used 40 vCPU-minutes."]}}